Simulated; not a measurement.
{"subject": "A step of wet etching: the Si–H bond of SiH₂(CH₃)–H, attacked in water by peracetic acid, as an oxidant, with 3 further water molecules", "context": "The cluster is a free molecule that stands for one site of hydrogen-rich SiC or SiCO, with no lattice to hold it. The etchant is met in mixtures of HF, H₂O₂ and acetic acid. Clusters and etchants are crossed systematically, so this needn't be a workable etch, and one step's rate isn't a film's etch rate.", "cluster_smiles": "C[SiH2:1][H:2]", "etchant_smiles": "[OH:3][O:4]C(C)=O", "numbered_atoms": "1 is the centre, 2 leaves it, and 3 or an atom like it attacks, and parts from 4. Protons on N, O, S and halogens are free to move, so the names are of the starting forms.", "total_charge": 0, "method": {"search": "A learned potential (OrbMol-v2), with a correction for the solvent that we fitted to DFT, searched at random for the complexes, intermediates and saddles, with protons passing directly or by way of the other molecules. It kept only paths on which the named etchant breaks the named bond, though a water may bind the centre too, and which leave the cluster's other bonds whole. So an attack by another of the molecules, on another bond or on a capping group may be faster. Most of that search ran on a quicker network that we taught to copy the potential, which then refined the lowest. A further search sought only a 1,2-shift, in which the oxidant's O binds one end of the bond, and the other end moves on to it as the oxidant splits. All structures are closed shells, so no path by way of radicals, or of the solid's own electrons and holes, was searched.", "structures_and_vibrations": "B3LYP-D4 in PySCF, in a C-PCM continuum of water with SMD's radii (but at least 2 Å for metals), then converged the lowest candidates, followed each saddle downhill to both its ends by relaxations in short steps, and gave the vibrations, by differences of its forces. Its basis is def2-SVP on H to F, and def2-TZVP on heavier atoms without the main groups' f functions, with diffuse functions on N, chalcogens and halogens. Every structure, vibration and energy here is from DFT or beyond. ", "energies": "Final energies are single points by PySCF, in the def2-TZVPD basis with density fitting, in SMD's continuum of water at 25 °C, with SMD18's radii for Br and I and at least 2 Å for each metal. Elements past Kr have def2's scalar-relativistic core potentials, and there is no other relativity, no spin–orbit coupling and no counterpoise correction. The second continuum is C-PCM, with 1.2 times the van der Waals radii (1.32 Å for H, and at least 2.4 Å for metals) and no surface tensions. The values in a vacuum are on the same structures. There most ions with two or more negative charges don't bind their last electrons, which only the basis holds in. CCSD(T) is a composite estimate of its basis limit in a vacuum, with ωB97M-V's solvation energy added: Hartree–Fock in quadruple zeta, MP2's correlation extrapolated from triple and quadruple zeta (both by PySCF), and Psi4's DLPNO-CCSD(T) less its local MP2 in triple zeta, with its normal cut-offs, but for a tight one on pairs and looser ones on triples. The bases are jun-cc-pV(n+d)Z for H, B to F and Al to Cl, cc-pwCVnZ for the d block, and aug-cc-pwCVnZ less its highest diffuse shell for the heavier p block, with core potentials from Cu on. The d block's outer cores and the heavier p block's d shells are correlated, and other cores are frozen. On 14 small reactions of ours, the local approximation was 0.014 eV (0.6% of their mean size) from canonical CCSD(T) on average, and at most 0.04 eV (3%), and bound every complex a little too weakly.", "charges_and_bond_orders": "Charges, Wiberg's bond orders (both in intrinsic atomic orbitals) and frontier levels are ωB97M-V's in SMD. Atoms are numbered by their lines in that point's own structure, and angles are in degrees.", "free_energies": "A free energy adds to each method's energy the zero-point and thermal terms of a rigid rotor and harmonic oscillator, with Grimme's free-rotor entropy for soft modes, at 1 mol/L. Each state is the lowest arrangement that was found for it, with no symmetry number or entropy of conformers, so values are for one bond. Changes of conformer and of hydrogen bonds, the moves of protons away from an intermediate's centre or within the reactants' and products' complexes, and a metal's uptake of water are all taken to be fast.", "barriers_and_rates": "The barrier is the largest rise in free energy along the path, from the separate reactants, their complex, or any intermediate that is reached before that rise's top. B3LYP-D4, with estimated thermal terms, judges which minima off the path are so reached. But where such a minimum seemed deep enough to raise the barrier, and its way in lay within about 30 kJ/mol of that top, ωB97M-V at 25 °C settles it for all methods. Every method's barrier is along the path that is lowest by ωB97M-V, which needn't be its own lowest. Rates are Eyring's, with no tunnelling or recrossing. The continuum is that of pure water at 25 °C at every temperature, which is a rough stand-in for a hot or concentrated bath, and its own entropy is counted in the energy. Bringing molecules together costs a gas's entropy here, so a barrier from the separate reactants probably grows too fast with temperature, by roughly 15 kJ/mol in 100 K, and these rates give no reliable activation energy."}, "known_errors": "These calculations missed their check against measurements, in every method. On 31 measured rates of molecules in water, ωB97M-V's barriers are 13 kJ/mol (17%) off on average, which is over a hundredfold in rate. It orders 49 of 53 clearly different pairs of molecules' rates rightly, but its differences are about as far off as the measured ones are large. Against 19 etch rates of Si, Ge and their compounds, each taken as one site's barrier, it's 27 kJ/mol (30%) off, and orders only 16 of 21 clear pairs rightly, so it doesn't predict selectivities. Its 22 activation energies are 30 kJ/mol (51%) too low on average. No molecule tested an oxidation, fluoride's attack on Si, or any bond of Si or Ge but Si–O, and nothing tested HfO₂, ZrO₂, a low-k film or any III–V compound but AlN. For Si–Si and Si–H bonds, ωB97M-V's barriers are 4 kJ/mol (5%) off on average against five etch rates of silicon, in baths with no oxidant. In our oxidations by peroxides, ωB97M-V is on average 14 kJ/mol (about 12% of the barrier) above CCSD(T) at 100 highest saddles whose O–O is over 1.7 Å, by up to 49, but on average level with it at 292 shorter ones. So a barrier with a long O–O is probably too high, and its choice between two mechanisms with unlike O–O lengths is unreliable. The products' complex is the lowest oxidised form that was found, which may lie further steps beyond the last saddle. In our own tests, three new searches in place of the one, with an earlier and less thorough way of following them up, moved 102 barriers by 4 kJ/mol (6%) on average, 13 of them by over 10, and by at most 26. Converging and vibrating the structures again in a triple-zeta basis on every atom moved 21 smaller cases' barriers by 1.2 kJ/mol (1.4%) on average, and by at most 4. The forces leave out the grid's response. Adding it, on a finer grid, moved 34 structures' free energies by 0.3 kJ/mol on average (0.4% of a typical barrier), and by at most 3.", "separate_reactants": {"about": "The zero of every level is the cluster alone at 1 mol/L, and the etchant together with its waters at 1 mol/L, each in the continuum.", "cluster": {"centre": "Si2", "centre's_charge": 0.82, "centre's_neighbours": [{"atoms": "Si2–H6", "group": "H, which leaves", "length_ang": 1.488, "bond_order": 0.95, "charge": -0.17}, {"atoms": "Si2–C1", "group": "CH₃", "length_ang": 1.869, "bond_order": 0.91, "charge": -0.89, "angle_from_the_leaving_atom": 111}, {"atoms": "Si2–H7", "group": "H", "length_ang": 1.488, "bond_order": 0.95, "charge": -0.17, "angle_from_the_leaving_atom": 108}, {"atoms": "Si2–H8", "group": "H", "length_ang": 1.488, "bond_order": 0.95, "charge": -0.17, "angle_from_the_leaving_atom": 108}], "highest_filled_eV": -11.282, "lowest_empty_eV": 1.34}, "etchant_with_its_waters": {"molecules": "C₂H₄O₃ + 3 H₂O", "highest_filled_eV": -11.032}}, "mechanism": "oxidation in several steps", "lowest_path_found": [{"point": "the reactants' complex", "molecules": "C₂H₄O₃ + SiCH₆ + 3 H₂O", "free_energy_at_25_C_kJ_per_mol": {"ωB97M-V": 21.5, "PBE0-D3(BJ)": 20.9, "r²SCAN-D4": 21.3, "LC-ωPBE-D3(BJ)": 21.0, "CCSD(T)": 23.6, "ωB97M-V in C-PCM": 29.8}, "energy_without_thermal_terms_by_ωB97M-V_kJ_per_mol": -20.9, "centre": "Si2", "centre's_charge": 0.8, "centre's_neighbours": [{"atoms": "Si2–H3", "group": "H, which leaves", "length_ang": 1.489, "bond_order": 0.94, "charge": -0.16}, {"atoms": "Si2–C1", "group": "CH₃", "length_ang": 1.869, "bond_order": 0.91, "charge": -0.88, "angle_from_the_leaving_atom": 111}, {"atoms": "Si2–H15", "group": "H", "length_ang": 1.487, "bond_order": 0.94, "charge": -0.16, "angle_from_the_leaving_atom": 108}, {"atoms": "Si2–H16", "group": "H", "length_ang": 1.486, "bond_order": 0.95, "charge": -0.16, "angle_from_the_leaving_atom": 108}]}, {"point": "saddle 1", "what": "Between the two ends of its descents, Si2–O4 forms.", "unstable_mode_per_cm": "84i", "that_mode_mostly_changes": ["Si2–O4"], "free_energy_at_25_C_kJ_per_mol": {"ωB97M-V": 122.3, "PBE0-D3(BJ)": 121.4, "r²SCAN-D4": 118.5, "LC-ωPBE-D3(BJ)": 125.8, "CCSD(T)": 134.2, "ωB97M-V in C-PCM": 146.5}, "energy_without_thermal_terms_by_ωB97M-V_kJ_per_mol": 74.8, "centre": "Si2", "centre's_charge": 0.84, "centre's_neighbours": [{"atoms": "Si2–H3", "group": "H, which leaves", "length_ang": 1.486, "bond_order": 0.93, "charge": -0.17}, {"atoms": "Si2–C1", "group": "CH₃", "length_ang": 1.877, "bond_order": 0.89, "charge": -0.87, "angle_from_the_leaving_atom": 118}, {"atoms": "Si2–O4", "group": "O(O)", "length_ang": 2.455, "bond_order": 0.14, "charge": -0.65, "hydrogen_bonds_accepted": 0, "angle_from_the_leaving_atom": 71}, {"atoms": "Si2–H15", "group": "H", "length_ang": 1.488, "bond_order": 0.91, "charge": -0.19, "angle_from_the_leaving_atom": 115}, {"atoms": "Si2–H16", "group": "H", "length_ang": 1.516, "bond_order": 0.86, "charge": -0.23, "angle_from_the_leaving_atom": 101}]}, {"point": "intermediate 1", "what": "an adduct", "molecules": "SiC₃H₉O₃⁻ + H₃O⁺ + 2 H₂O", "free_energy_at_25_C_kJ_per_mol": {"ωB97M-V": 114.3, "PBE0-D3(BJ)": 111.3, "r²SCAN-D4": 105.8, "LC-ωPBE-D3(BJ)": 118.3, "CCSD(T)": 124.4, "ωB97M-V in C-PCM": 131.6}, "energy_without_thermal_terms_by_ωB97M-V_kJ_per_mol": 65.1, "centre": "Si2", "centre's_charge": 0.89, "centre's_neighbours": [{"atoms": "Si2–H3", "group": "H, which leaves", "length_ang": 1.503, "bond_order": 0.88, "charge": -0.2}, {"atoms": "Si2–C1", "group": "CH₃", "length_ang": 1.889, "bond_order": 0.85, "charge": -0.88, "angle_from_the_leaving_atom": 121}, {"atoms": "Si2–O4", "group": "O(O)", "length_ang": 2.012, "bond_order": 0.31, "charge": -0.58, "hydrogen_bonds_accepted": 0, "angle_from_the_leaving_atom": 76}, {"atoms": "Si2–H15", "group": "H", "length_ang": 1.504, "bond_order": 0.86, "charge": -0.23, "angle_from_the_leaving_atom": 120}, {"atoms": "Si2–H16", "group": "H", "length_ang": 1.552, "bond_order": 0.8, "charge": -0.29, "angle_from_the_leaving_atom": 95}]}, {"point": "saddle 2", "what": "Between the two ends of its descents, H3–O4 forms, Si2–H3 breaks, O4–O5 breaks and H17 moves from O10 to O8.", "unstable_mode_per_cm": "661i", "that_mode_mostly_changes": ["H3–O4", "O4–O5"], "free_energy_at_25_C_kJ_per_mol": {"ωB97M-V": 141.8, "PBE0-D3(BJ)": 126.6, "r²SCAN-D4": 100.6, "LC-ωPBE-D3(BJ)": 157.3, "CCSD(T)": 144.3, "ωB97M-V in C-PCM": 155.4}, "energy_without_thermal_terms_by_ωB97M-V_kJ_per_mol": 102.0, "centre": "Si2", "centre's_charge": 0.98, "centre's_neighbours": [{"atoms": "Si2–H3", "group": "H, which leaves", "length_ang": 1.573, "bond_order": 0.66, "charge": -0.16}, {"atoms": "Si2–C1", "group": "CH₃", "length_ang": 1.88, "bond_order": 0.85, "charge": -0.9, "angle_from_the_leaving_atom": 119}, {"atoms": "Si2–O4", "group": "O(O)", "length_ang": 1.816, "bond_order": 0.46, "charge": -0.56, "hydrogen_bonds_accepted": 0, "angle_from_the_leaving_atom": 62}, {"atoms": "Si2–H15", "group": "H", "length_ang": 1.512, "bond_order": 0.84, "charge": -0.24, "angle_from_the_leaving_atom": 128}, {"atoms": "Si2–H16", "group": "H", "length_ang": 1.538, "bond_order": 0.79, "charge": -0.27, "angle_from_the_leaving_atom": 91}], "other_changing_bonds": [{"atoms": "H3–O4", "length_ang": 1.767, "bond_order": 0.18}, {"atoms": "O4–O5", "length_ang": 1.651, "bond_order": 0.7}, {"atoms": "O8–H17", "length_ang": 1.527, "bond_order": 0.19}, {"atoms": "O10–H17", "length_ang": 1.033, "bond_order": 0.63}], "other_imaginary_modes_counted_as_real_per_cm": ["24i", "10i"]}, {"point": "the products' complex", "molecules": "C₂H₄O₂ + SiCH₆O + 3 H₂O", "free_energy_at_25_C_kJ_per_mol": {"ωB97M-V": -409.0, "PBE0-D3(BJ)": -406.2, "r²SCAN-D4": -403.0, "LC-ωPBE-D3(BJ)": -409.9, "CCSD(T)": -416.6, "ωB97M-V in C-PCM": -403.8}, "energy_without_thermal_terms_by_ωB97M-V_kJ_per_mol": -468.3, "centre": "Si2", "centre's_charge": 1.23, "centre's_neighbours": [{"atoms": "Si2–H3", "group": "H(O), which leaves", "length_ang": 2.977, "bond_order": 0, "charge": 0.39}, {"atoms": "Si2–C1", "group": "CH₃", "length_ang": 1.859, "bond_order": 0.85, "charge": -0.92}, {"atoms": "Si2–O4", "group": "OH", "length_ang": 1.665, "bond_order": 0.75, "charge": -0.9, "hydrogen_bonds_accepted": 0}, {"atoms": "Si2–H15", "group": "H", "length_ang": 1.489, "bond_order": 0.89, "charge": -0.2}, {"atoms": "Si2–H16", "group": "H", "length_ang": 1.484, "bond_order": 0.91, "charge": -0.18}]}], "barrier": {"at_25_C_kJ_per_mol": {"ωB97M-V": 141.8, "PBE0-D3(BJ)": 126.6, "r²SCAN-D4": 118.5, "LC-ωPBE-D3(BJ)": 157.3, "CCSD(T)": 144.3, "ωB97M-V in C-PCM": 155.4}, "range_over_the_methods_kJ_per_mol": 38.8, "that_range_as_percent_of_ωB97M-V's_barrier": 27, "by_ωB97M-V_it_runs": "from the separate reactants to saddle 2", "its_parts_by_ωB97M-V_kJ_per_mol": {"energy_in_a_vacuum": 151.6, "the_continuum": -49.5, "zero_point_energy": -2.6, "thermal_enthalpy": 0.9, "minus_T_times_entropy": 41.5}, "the_same_rise_by_the_structures'_B3LYP-D4_kJ_per_mol": 134.2}, "rates": [{"celsius": 25, "barrier_by_ωB97M-V_kJ_per_mol": 141.8, "log10_of_the_rate_per_second_with_1_mol_per_L_of_etchant": {"ωB97M-V": -12.0, "PBE0-D3(BJ)": -9.4, "r²SCAN-D4": -8.0, "LC-ωPBE-D3(BJ)": -14.8, "CCSD(T)": -12.5, "ωB97M-V in C-PCM": -14.4}, "log10_of_the_dilute_rate_constant_from_the_separate_reactants_by_ωB97M-V_L_per_mol_s": -12.0}, {"celsius": 80, "barrier_by_ωB97M-V_kJ_per_mol": 149.9, "log10_of_the_rate_per_second_with_1_mol_per_L_of_etchant": {"ωB97M-V": -9.3, "PBE0-D3(BJ)": -7.1, "r²SCAN-D4": -5.9, "LC-ωPBE-D3(BJ)": -11.6, "CCSD(T)": -9.7, "ωB97M-V in C-PCM": -11.3}}], "another_path": {"mechanism": "oxidation in one step", "points": ["the reactants' complex", {"point": "saddle 3", "what": "Between the two ends of its descents, Si2–O4 forms, H3–O4 forms, Si2–H3 breaks, O4–O5 breaks, H17 moves from O4 to O9, H24 moves from O10 to O8 and H25 moves from O9 to O10.", "unstable_mode_per_cm": "670i", "that_mode_mostly_changes": ["H3–O4", "O4–O5"], "free_energy_at_25_C_kJ_per_mol": {"ωB97M-V": 144.9, "PBE0-D3(BJ)": 128.2, "r²SCAN-D4": 99.3, "LC-ωPBE-D3(BJ)": 162.1, "CCSD(T)": 143.7, "ωB97M-V in C-PCM": 156.6}, "energy_without_thermal_terms_by_ωB97M-V_kJ_per_mol": 96.2, "centre": "Si2", "centre's_charge": 0.96, "centre's_neighbours": [{"atoms": "Si2–H3", "group": "H, which leaves", "length_ang": 1.566, "bond_order": 0.66, "charge": -0.14}, {"atoms": "Si2–C1", "group": "CH₃", "length_ang": 1.88, "bond_order": 0.85, "charge": -0.89, "angle_from_the_leaving_atom": 123}, {"atoms": "Si2–O4", "group": "O(O)", "length_ang": 1.851, "bond_order": 0.43, "charge": -0.54, "hydrogen_bonds_accepted": 1, "angle_from_the_leaving_atom": 61}, {"atoms": "Si2–H15", "group": "H", "length_ang": 1.539, "bond_order": 0.8, "charge": -0.27, "angle_from_the_leaving_atom": 91}, {"atoms": "Si2–H16", "group": "H", "length_ang": 1.496, "bond_order": 0.9, "charge": -0.21, "angle_from_the_leaving_atom": 121}], "other_changing_bonds": [{"atoms": "H3–O4", "length_ang": 1.744, "bond_order": 0.19}, {"atoms": "O4–O5", "length_ang": 1.666, "bond_order": 0.68}, {"atoms": "O8–H24", "length_ang": 1.536, "bond_order": 0.17}, {"atoms": "O9–H25", "length_ang": 1.548, "bond_order": 0.18}, {"atoms": "O10–H24", "length_ang": 1.025, "bond_order": 0.65}, {"atoms": "O10–H25", "length_ang": 1.028, "bond_order": 0.65}]}, "the products' complex"], "barrier_at_25_C_kJ_per_mol": {"ωB97M-V": 144.9, "PBE0-D3(BJ)": 128.2, "r²SCAN-D4": 99.3, "LC-ωPBE-D3(BJ)": 162.1, "CCSD(T)": 143.7, "ωB97M-V in C-PCM": 156.6}}, "rival_saddles": [{"between_the_same_states_as": "saddle 3", "point": "saddle 4", "what": "Between the two ends of its descents, Si2–O4 forms, H3–O4 forms, Si2–H3 breaks, O4–O5 breaks, H17 moves from O4 to O10 and H23 moves from O10 to O5.", "unstable_mode_per_cm": "764i", "that_mode_mostly_changes": ["H3–O4", "Si2–H3"], "free_energy_at_25_C_kJ_per_mol": {"ωB97M-V": 145.6, "PBE0-D3(BJ)": 114.4, "r²SCAN-D4": 78.6, "LC-ωPBE-D3(BJ)": 166.7, "CCSD(T)": 126.9, "ωB97M-V in C-PCM": 149.5}, "energy_without_thermal_terms_by_ωB97M-V_kJ_per_mol": 111.7, "centre": "Si2", "centre's_charge": 0.9, "centre's_neighbours": [{"atoms": "Si2–H3", "group": "H, which leaves", "length_ang": 1.593, "bond_order": 0.59, "charge": -0.03}, {"atoms": "Si2–C1", "group": "CH₃", "length_ang": 1.857, "bond_order": 0.92, "charge": -0.89, "angle_from_the_leaving_atom": 107}, {"atoms": "Si2–O4", "group": "OH(O)", "length_ang": 2.916, "bond_order": 0.11, "charge": -0.44, "hydrogen_bonds_accepted": 0, "angle_from_the_leaving_atom": 7}, {"atoms": "Si2–H15", "group": "H", "length_ang": 1.48, "bond_order": 0.94, "charge": -0.14, "angle_from_the_leaving_atom": 106}, {"atoms": "Si2–H16", "group": "H", "length_ang": 1.484, "bond_order": 0.94, "charge": -0.14, "angle_from_the_leaving_atom": 104}], "other_changing_bonds": [{"atoms": "H3–O4", "length_ang": 1.349, "bond_order": 0.32}, {"atoms": "O4–O5", "length_ang": 1.781, "bond_order": 0.56}]}], "net_reaction": {"about": "That bond's reaction with the neutral reagent, between separate molecules in the continuum with no explicit water, each at 1 mol/L but for water, which is pure. The path's own products may differ from these, as by taking up water. Against eight measured equilibria, ωB97M-V's net reactions are 28 kJ/mol (109%) too favourable for the four in which HF replaces a borate's OH, and 6 (47%) off on average for the rest.", "smiles": "CC(=O)OO + C[SiH3] >> CC(=O)O + C[SiH2]O", "free_energy_at_25_C_kJ_per_mol": {"ωB97M-V": -426.7, "PBE0-D3(BJ)": -417.5, "r²SCAN-D4": -413.1, "LC-ωPBE-D3(BJ)": -427.9, "CCSD(T)": -435.5, "ωB97M-V in C-PCM": -422.0}, "energy_without_thermal_terms_by_ωB97M-V_kJ_per_mol": -434.5}, "starts_in_the_search": 10674, "series": ["Si–H, with H or CH₃ on the centre, in which what changes is the number of CH₃ groups on the centre", "SiH₂(CH₃)–H with each etchant"], "structures_ang": {"the separate cluster": ["C 0.059 -0.837 -0.526", "Si -0.052 0.743 0.467", "H -0.906 -1.060 -1.009", "H 0.827 -0.749 -1.311", "H 0.325 -1.686 0.125", "H -0.410 1.898 -0.400", "H 1.245 1.055 1.125", "H -1.087 0.636 1.531"], "the reactants' complex": ["C 1.833 -0.514 -0.578", "Si 2.049 1.250 -1.156", "H 3.452 1.491 -1.592", "O -2.341 -0.870 0.900", "O -2.117 -1.212 -0.471", "C -1.789 -0.148 -1.234", "C -1.611 -0.557 -2.664", "O -1.651 0.977 -0.798", "O -0.333 -2.023 2.089", "O -0.818 1.900 1.722", "O 1.008 0.201 2.834", "H 2.532 -0.738 0.244", "H 2.031 -1.219 -1.402", "H 0.810 -0.686 -0.212", "H 1.743 2.217 -0.069", "H 1.161 1.557 -2.308", "H -1.159 1.510 0.888", "H -1.893 -1.603 -2.834", "H -2.216 0.110 -3.296", "H -0.552 -0.409 -2.928", "H -1.567 -1.344 1.360", "H 0.215 -1.258 2.414", "H -0.425 2.745 1.456", "H -0.603 -2.508 2.884", "H 1.840 0.270 2.342", "H 0.402 0.862 2.411"], "saddle 1": ["C 0.503 2.005 0.761", "Si -0.795 2.516 -0.495", "H -2.124 2.956 0.001", "O -2.088 0.558 0.226", "O -1.323 -0.640 -0.031", "C -1.100 -1.435 0.991", "C -1.716 -1.135 2.316", "O -0.364 -2.417 0.784", "O 0.178 -0.668 -3.020", "O 1.261 -2.118 -1.184", "O 3.047 -0.558 -0.173", "H 0.429 0.951 1.057", "H 1.507 2.188 0.343", "H 0.406 2.627 1.667", "H -0.827 1.708 -1.745", "H -0.237 3.825 -1.020", "H 0.571 -2.282 -0.441", "H -2.805 -1.022 2.211", "H -1.327 -0.174 2.685", "H -1.474 -1.938 3.022", "H -0.198 0.132 -2.609", "H -0.575 -1.102 -3.453", "H 1.986 -1.522 -0.777", "H 0.804 -1.566 -1.916", "H 2.607 0.120 0.367", "H 3.655 -1.009 0.436"], "intermediate 1": ["C 0.826 1.815 0.635", "Si -1.013 2.232 0.521", "H -1.799 2.632 1.737", "O -1.580 0.480 1.331", "O -1.147 -0.629 0.505", "C -0.567 -1.630 1.145", "C -0.488 -1.613 2.634", "O -0.115 -2.541 0.439", "O -1.352 -0.087 -2.668", "O 0.438 -1.793 -1.982", "O 2.612 -0.452 -1.648", "H 1.041 0.762 0.868", "H 1.320 2.074 -0.318", "H 1.290 2.441 1.416", "H -1.723 1.770 -0.722", "H -0.825 3.684 0.009", "H 0.167 -2.134 -1.060", "H 0.113 -0.748 2.954", "H -0.030 -2.545 2.984", "H -1.492 -1.486 3.064", "H -1.116 0.426 -3.458", "H -1.465 0.575 -1.957", "H 1.314 -1.278 -1.853", "H -0.272 -1.108 -2.272", "H 3.368 -1.009 -1.401", "H 2.495 0.161 -0.903"], "saddle 2": ["C -1.008 2.212 1.321", "Si 0.188 1.169 2.329", "H -0.381 0.286 3.500", "O -0.381 -0.507 1.922", "O -0.216 -0.950 0.340", "C -1.339 -1.144 -0.287", "C -2.637 -1.163 0.458", "O -1.288 -1.314 -1.524", "O 1.774 1.371 -1.135", "O 0.939 -0.610 -2.568", "O 2.623 -2.559 -2.342", "H -0.558 3.191 1.086", "H -1.291 1.723 0.376", "H -1.932 2.399 1.895", "H 1.502 1.001 1.601", "H 0.702 2.217 3.330", "H 0.048 -0.932 -2.158", "H -2.574 -1.847 1.315", "H -3.447 -1.461 -0.219", "H -2.835 -0.157 0.857", "H 1.257 2.176 -1.302", "H 1.670 1.201 -0.178", "H 1.617 -1.366 -2.471", "H 1.263 0.176 -1.997", "H 2.816 -2.757 -1.411", "H 3.486 -2.357 -2.738"], "the products' complex": ["C -2.232 -0.117 0.152", "Si -1.963 -1.759 -0.676", "H 0.316 -1.074 -2.465", "O -0.375 -1.995 -1.120", "O 0.972 1.999 0.224", "C 0.599 1.693 1.450", "C -0.255 2.740 2.102", "O 0.909 0.638 2.006", "O 0.778 -0.456 -3.082", "O 1.578 -1.652 0.702", "O 2.472 0.314 -1.061", "H -1.698 -0.073 1.114", "H -1.875 0.710 -0.483", "H -3.307 0.034 0.349", "H -2.397 -2.861 0.226", "H -2.725 -1.858 -1.946", "H 0.324 -1.924 -0.416", "H -0.407 2.509 3.163", "H -1.230 2.763 1.588", "H 0.203 3.733 1.985", "H 1.945 0.087 -1.868", "H 1.165 -1.023 -3.767", "H 1.357 -0.864 1.257", "H 1.858 -2.352 1.310", "H 1.557 1.289 -0.224", "H 2.430 -0.502 -0.520"], "saddle 3": ["C -0.995 -0.392 -2.167", "Si -0.455 -1.889 -1.166", "H -0.806 -2.064 0.351", "O 0.562 -1.009 0.106", "O 1.859 -0.076 -0.364", "C 1.653 1.205 -0.298", "C 2.765 2.022 -0.908", "O 0.650 1.753 0.182", "O 0.538 -0.990 2.807", "O -0.897 0.996 2.071", "O -3.101 -0.005 1.161", "H -0.186 0.344 -2.292", "H -1.835 0.114 -1.661", "H -1.345 -0.703 -3.165", "H -1.568 -2.877 -1.559", "H 0.697 -2.626 -1.770", "H 0.707 -1.150 1.843", "H 3.672 1.427 -1.073", "H 2.981 2.884 -0.261", "H 2.404 2.402 -1.878", "H -1.767 0.601 1.710", "H 1.390 -0.724 3.187", "H -3.209 0.244 0.229", "H -0.322 1.261 1.265", "H -0.368 0.228 2.503", "H -3.024 -0.974 1.148"], "saddle 4": ["C -1.157 3.317 -1.314", "Si -1.315 1.568 -1.918", "H -0.008 0.794 -1.438", "O 0.859 -0.117 -0.949", "O 2.071 -1.266 -0.332", "C 2.312 -1.083 0.933", "C 3.441 -1.955 1.449", "O 1.727 -0.285 1.670", "O -2.433 -1.246 1.008", "O -0.934 -2.029 -1.105", "O -0.789 0.829 1.664", "H -0.257 3.795 -1.730", "H -2.041 3.894 -1.637", "H -1.102 3.345 -0.215", "H -2.456 0.823 -1.342", "H -1.293 1.435 -3.396", "H 0.188 -0.881 -1.033", "H 3.153 -2.365 2.427", "H 3.695 -2.763 0.753", "H 4.323 -1.309 1.589", "H -1.890 -0.461 1.281", "H -3.277 -0.877 0.708", "H -0.548 -2.896 -0.912", "H -1.526 -1.822 -0.333", "H 0.121 0.457 1.580", "H -0.864 1.096 2.592"]}, "run_times": ["search by a learned potential (OrbMol-v2) plus a model of solvation, 2 runs (26 atoms): 313 to 679 s each on 32 vCPUs (AMD EPYC).", "convergence of saddles, with the descents to their ends, by B3LYP-D4 in C-PCM water, in PySCF, 4 runs (26 atoms): 756 to 1,055 s each on 8 vCPUs (AMD EPYC).", "relaxation of the lowest candidates by B3LYP-D4 in C-PCM water, in PySCF, 3 runs (26 atoms): 285 to 652 s each on 8 vCPUs (AMD EPYC, Intel Xeon).", "vibrations by B3LYP-D4 in C-PCM water, in PySCF, 8 runs (18 to 26 atoms): 214 to 945 s each on 16 vCPUs (AMD EPYC).", "def2-TZVPD single points in PySCF, in four functionals in SMD water, and in ωB97M-V also in C-PCM and a vacuum, 12 runs (8 to 26 atoms): 44 to 1,320 s each on 4 vCPUs (AMD EPYC, Intel Xeon).", "search by a learned potential (OrbMol-v2) plus a model of solvation, 4 runs (8 to 9 atoms): 21 to 279 s each on 4 vCPUs (AMD EPYC, Intel Xeon).", "relaxation of the lowest candidates by B3LYP-D4 in C-PCM water, in PySCF, 5 runs (8 to 18 atoms): 22 to 246 s each on 4 vCPUs (AMD EPYC, Intel Xeon).", "vibrations by B3LYP-D4 in C-PCM water, in PySCF, 4 runs (8 to 9 atoms): 47 to 58 s each on 4 vCPUs (AMD EPYC, Intel Xeon).", "search by a learned potential (OrbMol-v2) plus a model of solvation, 2 runs (18 atoms): 284 to 634 s each on 16 vCPUs (AMD EPYC)."]}